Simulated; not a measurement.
{"formula": "Cu3N", "space_group": "Pm-3m", "property": "the phonon spectrum, its stability, and the vibrational entropy and zero-point energy", "method": {"name": "harmonic phonons, starting from the crystal as relaxed in r²SCAN", "program": "dft", "settings": {"functional": "PBEsol"}, "run_in": "PBEsol", "as_run": ["The crystal was first relaxed again in that method, from 13.58 to 13.35 Å³ per atom. There it has lost its gap, so these are the phonons of another electronic state."], "by_quantity": ["standard entropy: PBEsol, harmonic, at 298 K, on the crystal relaxed again in that", "heat capacity: PBEsol, harmonic, at constant volume, at 298 K, on the crystal relaxed again in that", "highest phonon at Γ without LO–TO splitting: PBEsol, harmonic, on the crystal relaxed again in that"], "in_general": "Force constants come from frozen waves, after relaxing the crystal again if the functional is another, and the LO–TO splitting from Born charges. Anharmonicity is left out, so a structure that heat keeps stable can have imaginary modes. Soft modes depend strongly on the cell, and therefore on the functional. Nine in ten simple crystals' entropies lie within 6% of measured ones (76 tests; CRC Handbook; Robie and Hemingway, 1995). The DFT code gives the forces and Born charges. Our own scripts find the force constants and frequencies at the calculated wavevectors. phonopy interpolates between them, and the scripts sum over its modes."}, "notes": ["Dispersion: every mode's frequency in cm⁻¹ along three lines from Γ, in the reciprocal axes of the conventional cell, up to the wave that doubles the primitive cell. A point with * is interpolated."], "values": {"has_no_imaginary_phonon_by_PBEsol": true, "lowest_optical_phonon_at_Γ_(negative_if_imaginary)_by_PBEsol_in_cm⁻¹": 92, "highest_phonon_at_Γ_without_the_LO_shift_by_PBEsol_in_cm⁻¹": 672, "lowest_phonon_among_the_waves_that_double_the_cell_(negative_if_imaginary)_by_PBEsol_in_cm⁻¹": 51, "most_imaginary_phonon_(negative_or_0_if_there_is_none)_by_PBEsol_in_cm⁻¹": 0, "top_of_the_phonon_spectrum_by_PBEsol_in_cm⁻¹": 672, "mean_phonon_frequency_by_PBEsol_in_cm⁻¹": 264, "ratio_of_the_lowest_phonon_gap's_upper_edge_to_its_lower_(1_if_there_is_no_gap)_by_PBEsol": 1.7, "zero-point_energy_by_PBEsol_in_meV_per_atom": 49.1, "vibrational_entropy_at_298_K_by_PBEsol_in_J/(K·mol_of_atoms)": 30.3, "harmonic_heat_capacity_at_298_K_by_PBEsol_in_J/(K·mol_of_atoms)": 20.8}, "structure": {"cell": {"a": 3.788}, "sites": [["Cu", "3c", 0, 0.5, 0.5], ["N", "1b", 0.5, 0.5, 0.5]], "relaxed_in": "r²SCAN", "starting_structure": "a measured one from the Crystallography Open Database"}, "notes_on_the_results": {"notes": ["Harmonic phonons with PBEsol, by frozen waves at 5 distinct wavevectors, interpolated by phonopy from a superlattice that is at least 10 Å across. The crystal was first relaxed again in that method, from 13.58 to 13.35 Å³ per atom. There it has lost its gap, so these are the phonons of another electronic state. The electrons are smeared by 0.15 eV, which weakens any anomaly that comes from the Fermi surface.", "Structure in PBEsol: {\"group\": \"Pm-3m\", \"cell\": {\"a\": 3.765}, \"sites\": [[\"Cu\", \"3c\", 0, 0.5, 0.5], [\"N\", \"1b\", 0.5, 0.5, 0.5]]} Neighbours: Cu has 2 N at 1.88 Å (180° apart) and 8 Cu at 2.66 Å. N has 6 Cu at 1.88 Å [NCu₆ octahedron].", "Stability: no mode is imaginary at the wavevectors that were calculated, and the interpolation finds none between them, though it can miss a weak instability to a uniform strain.", "At Γ the optical modes are at 92 (×3), 152 (×3) and 672 (×3) cm⁻¹. No mode elsewhere is higher.", "On the zone's boundary, where a wave doubles the cell, the lowest mode at each point is 51 cm⁻¹ at X, 65 cm⁻¹ at M and 67 cm⁻¹ at R. The softest has 93% of its kinetic energy on Cu, and moves the atoms mostly across the wavevector. Cu moves furthest.", "Branches, with each element's share of their kinetic energy: 9 from 0 to 359 cm⁻¹ (96% Cu); 3 from 608 to 672 cm⁻¹ (89% N, 11% Cu). The gap between them is 249 cm⁻¹ wide, and the frequency of its upper edge is 1.70 times that of its lower edge.", "The mean frequency is 264 cm⁻¹. By element it is 156 for Cu and 590 for N. At 298 K the root-mean-square displacement along one axis is 0.108 Å for Cu and 0.080 Å for N.", "The zero-point energy is 49.1 meV per atom, and the vibrational free energy, with it, is −1 meV per atom at 298 K, −122 at 600 K and −341 at 1000 K. At 298 K the entropy is 30.3 and the heat capacity at constant volume 20.8 J/(K·mol of atoms), which is 83% of 3R. These leave out anharmonicity, thermal expansion and the electrons' part.", "Along (ζ, 0, 0), ζ = 0: 0 (×3), 92 (×3), 152 (×3), 672 (×3); ζ = 1/8*: 19 (×2), 65, 91, 94 (×2), 151 (×2), 172, 668, 671 (×2); ζ = 1/4*: 36 (×2), 87, 91, 99 (×2), 148 (×2), 230, 656, 667 (×2); ζ = 3/8*: 47 (×2), 84, 98, 107 (×2), 142 (×2), 288, 642, 664 (×2); ζ = 1/2: 51 (×2), 82, 99, 112 (×2), 137 (×2), 311, 634, 662 (×2).", "Along (ζ, ζ, 0), ζ = 0: as above; ζ = 1/8*: 27, 58, 73, 90, 95, 96, 150, 163, 178, 666, 668, 669; ζ = 1/4*: 56, 78, 88, 89, 103, 119, 144, 207, 247, 649, 652, 662; ζ = 3/8*: 70, 84, 90 (×2), 111, 131, 137, 259, 311, 629, 631, 653; ζ = 1/2: 65, 90 (×2), 107, 114 (×2), 143, 282, 336, 619 (×2), 649.", "Along (ζ, ζ, ζ), ζ = 0: as above; ζ = 1/8*: 60 (×2), 84, 89, 97 (×2), 163 (×2), 185, 664 (×2), 667; ζ = 1/4: 77 (×2), 80, 117 (×2), 121, 206 (×2), 264, 643 (×2), 648; ζ = 3/8*: 71 (×3), 136 (×2), 138, 260 (×2), 332, 619 (×2), 622; ζ = 1/2: 67 (×3), 143 (×3), 283 (×2), 359, 608 (×3)."]}, "run_times": {"this_calculation": ["PBEsol single point, 2 runs (4 atoms): 3 s (256 k-points) and 5 s (3,456 k-points) on 4 vCPUs (AMD EPYC).", "PBEsol single point, 9 runs: from 10 s (4 atoms, 3,456 k-points) to 1.8 min (16 atoms, 864 k-points) on 16 vCPUs, summing to 5.0 min.", "PBEsol relaxation, 2 runs (4 atoms): 5 s (686 k-points, 5 steps) and 7 s (4,000 k-points, 4 steps) on 4 vCPUs (AMD EPYC).", "phonopy, phonon spectrum and thermal properties from given force constants (4 atoms): 1 s on 4 vCPUs (Intel Xeon).", "phonopy, phonon dispersion from given force constants (4 atoms): 1 s on 4 vCPUs (Intel Xeon).", "Together these used 82 vCPU-minutes."]}}